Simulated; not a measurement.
{"material": "amorphous SiO₂/largely crystalline HfO₂ with an oxide layer of 75% V and 25% Dy", "family": "dipole layers between amorphous silica and largely crystalline hafnia", "design": {"dopant": "V", "codopant": "Dy", "share": 25}, "added_cations_1e14_per_cm2": {"Dy": 1.81, "V": 5.44}, "method": "Learned potentials made this structure. NEP89 quenched the two films, and PET-MAD relaxed them, and then, with every mass set to 25 u, melted the middle of the stack at 5000 K, held it at 3200 K for 4.5 ps, cooled it to 1400 K in 9 ps and then to 100 K, and relaxed it. r²SCAN in our DFT code at 500 eV (PAW, Γ point, dipole correction) then relaxed it for up to 12 steps, towards 0.12 eV/Å. Atoms tagged 0 stayed where the potentials put them, and those tagged 2 moved as one body. The undoped stacks' and crystalline oxides' values were calculated beforehand in our DFT code, with the same PAW files. A threshold shift is the vacuum step of a blank, which is the same stack with a layer of HfO₂, less this stack's. The learned potential is poor for open 4f shells, so it melted Y in place of Dy, and only the DFT relaxation tells the two apart. There Dy is trivalent, with its 4f electrons held in the core, so their levels are left out of the gap.", "check_against_measurements": "This method missed its check: for six elements, differences between mean shifts were 0.32 V off, where 0.25 was allowed and predicting no change gives 0.44. That supports a large change's direction, and not its size. The other quantities are unchecked. Measured with Dy alone, in other stacks: about −0.25 V from a 1 nm cap, of which an unknown share reached the interface (Van Elshocht et al., Journal of Vacuum Science and Technology B 27, 209, 2009). No measured shift was compared for V.", "limits": "There is no silicon channel, gate metal or fixed charge, and the layer was put at the interface by hand. The potentials have no explicit long-range electrostatics. PET-MAD's energies favour large dipoles more than r²SCAN's do, so it probably exaggerates differences between layers. The slab's free faces can set its gap. The melt's height is fixed by an assumed volume for each oxide, which the added thickness mostly repeats.", "note": "This is one small glass. Its step scatters from glass to glass by 0.6 to 1.2 V, depending on the layer, so only the mean of many is a prediction. A state's shares are as our DFT code divides it among the atoms, and another division would give other shares.", "caution": "Some of these results are doubtful; see the notes after them.", "zero_of_the_shifts": "The blank only adds HfO₂ to HfO₂, which should shift nothing, yet its vacuum step lies 0.26 ± 0.05 V from that of the stack with no layer, for an unknown cause. So the zero of these shifts is unsure by about that much, and those from the blank were mostly more negative than the measured ones. This layer's mean shift is negative from the blank and positive from the stack with no layer, so the calculation doesn't show which way it moves a threshold.", "threshold_shift_of_all_cells_V": {"mean": -0.246, "standard_error": 0.07, "cells": 124, "mean_from_the_stack_with_no_layer": 0.017}, "left_out_of_the_mean_because": "the gap was under 0.2 eV", "r2SCAN": {"vacuum_step_hafnia_less_silica_eV": -2.761, "slab_gap_eV": 0.024, "highest_filled_state_shares": {"Si": 0.05, "O": 0.95, "Hf": 0.0, "V": 0.0, "Dy": 0.0}, "lowest_empty_state_shares": {"Si": 0.0, "O": 0.21, "Hf": 0.03, "V": 0.76, "Dy": 0.0}, "threshold_shift_V": 1.494, "largest_force_left_eV_per_angstrom": 0.086, "dopants": {"Dy": {"effective_coordination_number": 4.69, "oxygen_bond_angstrom": 2.238, "share_of_its_oxygens_on_Si": 0.45, "share_of_its_oxygens_on_Hf": 0.55}, "V": {"effective_coordination_number": 4.07, "oxygen_bond_angstrom": 1.735, "share_of_its_oxygens_on_Si": 0.17, "share_of_its_oxygens_on_Hf": 0.67}}, "Si_O_Si_bridges": 42, "oxygens_on_one_Si": 12, "O_O_bonds": 0}, "structure_from_the_learned_potentials": {"cell_angstrom": [10.5, 10.5, 30.0], "elements": "Si O Si O O O O O O Si O O Si O O O Si O O O Si O O O Si O O O O O Si O Si Si Si Si Si Si O O O O O Si Si O O O Si O O Si O Si Si O O Si O Si O O O O Si O O O O O Si O O O O Hf O O O O Hf O O Hf O Hf Hf O O O O O Hf O Hf O Hf O Hf Hf Hf O Hf O Hf O Hf O Hf O O Hf O O Hf O Hf O O O O O O Hf Hf Hf Hf O O O O Hf O O O O O O O O O Hf O O O O O O O O V O V O O O O V O O Dy O O V V Dy O O O V", "tags": "11010110011110111000000011111010111100011100100100101001100110111001000112222112122212121111211211121212221122211211221112111221122222221111221211111111111111111111111111", "positions_angstrom": [[10.041, 2.145, 13.347], [8.485, 2.188, 13.003], [9.562, 9.841, 6.619], [0.07, 6.925, 10.538], [8.583, 8.67, 6.011], [0.562, 2.604, 12.224], [1.769, 4.979, 11.846], [3.155, 3.699, 8.174], [9.185, 4.072, 5.914], [3.316, 5.388, 11.546], [3.012, 0.633, 9.861], [0.204, 8.809, 12.308], [7.553, 7.802, 9.859], [2.905, 9.26, 7.907], [3.513, 8.527, 10.277], [5.963, 3.531, 10.154], [2.613, 9.654, 9.487], [1.441, 1.63, 7.61], [7.373, 2.01, 6.094], [2.531, 6.176, 7.624], [7.741, 3.559, 6.545], [5.068, 5.57, 7.904], [2.299, 7.861, 5.683], [6.284, 1.317, 8.365], [8.828, 4.794, 17.371], [1.376, 3.106, 9.914], [8.796, 8.809, 10.364], [4.142, 4.102, 12.046], [7.051, 0.003, 12.87], [8.574, 0.166, 7.636], [5.955, 9.505, 13.55], [7.752, 3.458, 8.201], [4.623, 8.073, 11.32], [6.924, 2.514, 9.318], [5.696, 3.73, 11.778], [7.285, 1.468, 12.151], [7.122, 0.737, 7.109], [2.515, 6.272, 6.006], [0.587, 4.054, 7.629], [8.363, 5.367, 15.976], [5.907, 2.241, 12.412], [3.478, 5.63, 9.979], [2.121, 0.061, 5.706], [1.067, 1.28, 6.041], [9.355, 5.983, 11.129], [4.037, 5.784, 5.529], [10.129, 0.573, 5.706], [1.011, 9.328, 9.869], [3.575, 5.255, 8.458], [0.416, 9.106, 7.131], [6.601, 4.8, 12.533], [7.108, 8.424, 6.71], [9.087, 6.319, 12.67], [5.492, 5.781, 6.343], [1.964, 9.177, 6.581], [6.125, 7.959, 10.656], [4.798, 9.18, 12.498], [1.657, 3.068, 8.346], [7.347, 8.009, 8.269], [0.79, 3.828, 11.203], [8.065, 6.297, 10.174], [6.373, 9.893, 6.55], [1.44, 1.894, 16.831], [9.836, 4.457, 10.901], [10.398, 8.518, 10.678], [0.985, 2.749, 5.332], [1.237, 5.369, 5.458], [7.664, 1.645, 10.559], [6.233, 7.219, 6.077], [6.572, 4.59, 6.017], [0.334, 4.105, 6.029], [4.023, 6.749, 12.124], [7.614, 4.148, 20.406], [2.406, 8.233, 22.848], [0.643, 3.3, 24.663], [4.155, 7.12, 23.135], [5.901, 5.713, 22.649], [7.767, 3.478, 17.795], [5.9, 6.839, 18.833], [7.659, 0.493, 24.6], [5.873, 0.241, 20.538], [4.151, 3.304, 24.661], [0.65, 0.491, 24.606], [4.149, 1.869, 23.136], [6.697, 8.179, 14.19], [0.655, 7.117, 23.141], [7.532, 8.073, 19.221], [7.647, 3.303, 24.659], [7.678, 1.574, 21.033], [8.673, 5.926, 18.62], [2.721, 3.848, 15.131], [10.403, 0.585, 13.673], [9.397, 4.452, 24.236], [5.799, 3.287, 15.185], [5.758, 5.626, 20.538], [2.393, 0.456, 22.651], [9.467, 0.148, 20.606], [5.142, 9.859, 14.987], [5.751, 8.147, 16.101], [2.397, 4.452, 24.236], [4.216, 8.153, 19.245], [5.899, 2.984, 22.841], [9.345, 5.469, 20.54], [4.148, 5.744, 24.602], [0.645, 1.866, 23.134], [4.161, 8.552, 24.663], [4.447, 4.605, 15.8], [0.726, 6.901, 18.244], [5.9, 4.454, 24.23], [7.655, 8.552, 24.661], [5.906, 8.236, 22.839], [2.342, 0.144, 20.604], [9.563, 8.783, 19.19], [9.398, 5.712, 22.655], [4.008, 2.7, 19.013], [4.134, 9.617, 20.682], [9.408, 9.705, 24.232], [9.408, 8.234, 22.848], [4.21, 1.577, 20.868], [4.504, 1.336, 17.234], [0.604, 1.524, 20.907], [0.66, 8.549, 24.668], [9.835, 10.261, 17.131], [6.238, 2.245, 16.751], [0.644, 2.674, 18.835], [7.65, 1.868, 23.13], [5.908, 9.702, 24.231], [0.363, 6.925, 20.826], [0.624, 9.511, 20.922], [5.902, 0.46, 22.649], [7.646, 5.745, 24.608], [7.655, 7.12, 23.135], [4.152, 0.493, 24.604], [2.396, 2.98, 22.851], [9.404, 0.459, 22.645], [2.391, 5.708, 22.653], [3.12, 6.378, 19.02], [2.466, 1.317, 14.531], [4.653, 4.113, 20.223], [5.456, 6.299, 15.53], [0.649, 5.741, 24.613], [2.406, 9.702, 24.236], [7.647, 6.83, 20.914], [9.397, 2.987, 22.843], [2.748, 5.84, 16.579], [7.524, 0.721, 16.161], [4.446, 7.039, 21.009], [10.499, 4.011, 20.177], [2.183, 8.941, 19.17], [6.226, 1.849, 19.053], [7.763, 2.656, 19.538], [2.344, 1.412, 19.072], [2.045, 5.638, 18.035], [4.111, 8.588, 17.142], [9.23, 1.662, 19.085], [9.233, 9.031, 14.843], [5.932, 9.365, 19.0], [0.62, 8.09, 19.538], [10.304, 4.107, 17.534], [7.578, 8.527, 17.079], [3.178, 10.439, 16.118], [2.313, 3.916, 18.584], [7.688, 9.59, 20.659], [1.631, 2.538, 15.273], [8.574, 9.841, 16.27], [7.53, 5.959, 14.011], [1.544, 9.226, 14.818], [4.943, 3.863, 17.547], [10.48, 2.926, 14.696], [0.188, 9.435, 13.897]]}, "structure_after_r2SCAN": {"cell_angstrom": [10.5, 10.5, 30.0], "elements": "Si O Si O O O O O O Si O O Si O O O Si O O O Si O O O Si O O O O O Si O Si Si Si Si Si Si O O O O O Si Si O O O Si O O Si O Si Si O O Si O Si O O O O Si O O O O O Si O O O O Hf O O O O Hf O O Hf O Hf Hf O O O O O Hf O Hf O Hf O Hf Hf Hf O Hf O Hf O Hf O Hf O O Hf O O Hf O Hf O O O O O O Hf Hf Hf Hf O O O O Hf O O O O O O O O O Hf O O O O O O O O V O V O O O O V O O Dy O O V V Dy O O O V", "tags": "11010110011110111000000011111010111100011100100100101001100110111001000112222112122212121111211211121212221122211211221112111221122222221111221211111111111111111111111111", "positions_angstrom": [[10.129, 2.115, 13.319], [8.576, 2.178, 12.975], [9.562, 9.841, 6.619], [0.123, 6.905, 10.428], [8.583, 8.67, 6.011], [0.658, 2.623, 12.232], [1.812, 4.991, 11.858], [3.155, 3.699, 8.174], [9.185, 4.072, 5.914], [3.355, 5.405, 11.55], [3.039, 0.622, 9.892], [0.339, 8.744, 12.24], [7.581, 7.786, 9.846], [2.905, 9.26, 7.907], [3.545, 8.535, 10.264], [5.953, 3.534, 10.134], [2.635, 9.652, 9.474], [1.441, 1.63, 7.61], [7.373, 2.01, 6.094], [2.531, 6.176, 7.624], [7.741, 3.559, 6.545], [5.068, 5.57, 7.904], [2.299, 7.861, 5.683], [6.284, 1.317, 8.365], [9.049, 4.872, 17.228], [1.397, 3.106, 9.914], [8.834, 8.781, 10.36], [4.209, 4.148, 12.084], [7.114, 0.032, 12.77], [8.574, 0.166, 7.636], [6.031, 9.55, 13.47], [7.752, 3.458, 8.201], [4.657, 8.084, 11.302], [6.923, 2.525, 9.297], [5.755, 3.772, 11.756], [7.356, 1.513, 12.108], [7.122, 0.737, 7.109], [2.515, 6.272, 6.006], [0.587, 4.054, 7.629], [8.587, 5.445, 15.834], [5.995, 2.298, 12.412], [3.505, 5.625, 9.983], [2.121, 0.061, 5.706], [1.067, 1.28, 6.041], [9.412, 5.987, 11.068], [4.037, 5.784, 5.529], [10.129, 0.573, 5.706], [1.032, 9.346, 9.828], [3.575, 5.255, 8.458], [0.416, 9.106, 7.131], [6.682, 4.857, 12.46], [7.108, 8.424, 6.71], [9.187, 6.386, 12.599], [5.492, 5.781, 6.343], [1.964, 9.177, 6.581], [6.163, 7.941, 10.66], [4.841, 9.203, 12.465], [1.657, 3.068, 8.346], [7.347, 8.009, 8.269], [0.841, 3.844, 11.201], [8.106, 6.281, 10.137], [6.373, 9.893, 6.55], [1.626, 1.899, 16.746], [9.877, 4.449, 10.909], [10.446, 8.494, 10.621], [0.985, 2.749, 5.332], [1.237, 5.369, 5.458], [7.717, 1.699, 10.523], [6.233, 7.219, 6.077], [6.572, 4.59, 6.017], [0.334, 4.105, 6.029], [4.037, 6.779, 12.123], [7.843, 4.248, 20.277], [2.632, 8.308, 22.706], [0.87, 3.374, 24.521], [4.381, 7.194, 22.993], [6.127, 5.788, 22.507], [7.98, 3.566, 17.642], [6.118, 6.925, 18.708], [7.886, 0.567, 24.458], [6.098, 0.332, 20.395], [4.377, 3.378, 24.52], [0.876, 0.565, 24.464], [4.375, 1.943, 22.995], [6.8, 8.237, 14.099], [0.881, 7.191, 23.0], [7.746, 8.168, 19.083], [7.873, 3.377, 24.517], [7.901, 1.651, 20.893], [8.898, 6.001, 18.483], [2.866, 3.849, 15.071], [10.517, 0.553, 13.591], [9.624, 4.527, 24.094], [6.001, 3.379, 15.058], [5.993, 5.707, 20.396], [2.62, 0.531, 22.51], [9.672, 0.237, 20.467], [5.262, 9.927, 14.914], [5.912, 8.21, 16.014], [2.623, 4.526, 24.095], [4.42, 8.227, 19.136], [6.125, 3.059, 22.7], [9.569, 5.558, 20.394], [4.374, 5.818, 24.461], [0.871, 1.941, 22.992], [4.388, 8.626, 24.521], [4.615, 4.657, 15.656], [0.947, 7.003, 18.144], [6.126, 4.528, 24.089], [7.881, 8.627, 24.519], [6.132, 8.311, 22.698], [2.568, 0.219, 20.473], [9.778, 8.904, 19.043], [9.624, 5.787, 22.514], [4.223, 2.778, 18.868], [4.354, 9.697, 20.565], [9.634, 9.779, 24.09], [9.635, 8.309, 22.706], [4.426, 1.656, 20.735], [4.701, 1.419, 17.101], [0.826, 1.604, 20.771], [0.886, 8.624, 24.527], [10.005, 10.341, 16.949], [6.447, 2.326, 16.607], [0.86, 2.753, 18.708], [7.877, 1.943, 22.988], [6.134, 9.776, 24.09], [0.58, 7.019, 20.706], [0.837, 9.594, 20.801], [6.129, 0.534, 22.507], [7.872, 5.819, 24.467], [7.881, 7.194, 22.994], [4.378, 0.567, 24.463], [2.622, 3.055, 22.709], [9.63, 0.534, 22.503], [2.618, 5.783, 22.511], [3.333, 6.445, 18.87], [2.576, 1.336, 14.427], [4.912, 4.186, 20.062], [5.625, 6.358, 15.464], [0.875, 5.816, 24.472], [2.633, 9.776, 24.095], [7.873, 6.922, 20.781], [9.624, 3.061, 22.701], [2.91, 5.907, 16.437], [7.68, 0.774, 15.996], [4.658, 7.098, 20.877], [10.724, 4.107, 20.045], [2.393, 9.03, 19.055], [6.446, 1.92, 18.902], [7.982, 2.756, 19.392], [2.567, 1.485, 18.946], [2.235, 5.709, 17.903], [4.28, 8.66, 17.053], [9.451, 1.736, 18.944], [9.383, 8.976, 14.731], [6.135, 9.449, 18.875], [0.822, 8.197, 19.426], [10.532, 4.192, 17.404], [7.753, 8.608, 16.959], [3.349, 10.502, 16.038], [2.527, 3.991, 18.457], [7.904, 9.671, 20.528], [1.759, 2.554, 15.185], [8.74, 9.896, 16.106], [7.633, 6.026, 13.93], [1.703, 9.24, 14.737], [5.126, 3.936, 17.392], [10.56, 2.874, 14.686], [0.342, 9.403, 13.814]]}, "notes_on_the_results": {"known_limit": "Where our DFT code holds a lanthanide's 4f shell in the core, it uses pslibrary's PAW files with an added f projector. That projector was set by agreement with VASP, so a repeat in VASP isn't wholly independent. "}, "run_times": ["melt and quench of 2 cells with the learned potential PET-MAD, 64 runs (170 atoms): 2,067 to 5,485 s each on 4 vCPUs (AMD EPYC, Intel Xeon).", "r²SCAN relaxation in our DFT code, 127 runs (170 atoms): 118 to 1,572 s each on 16 vCPUs (AMD EPYC, Intel Xeon).", "HSE06 single point in our DFT code, 4 runs (170 atoms): 917 to 1,765 s each on 16 vCPUs (AMD EPYC, Intel Xeon)."]}